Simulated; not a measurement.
{"series": "A molecule breaks one of a surface atom's bonds (the etchant: F₂; the proton's relay: none; the surface: Si(110), with one H on each top Si atom; the site: 1; the atom's end groups at first: F; the kind of bond: one to the solid; the earlier steps' gas: HF)", "what_changes": "the number of earlier steps on that atom, and where an atom has unlike bonds the one that breaks", "about": "These values are gathered from the members' own records, and the series may have further members that aren't given here. A pair of members is compared in the methods that have both. The methods disagree on it if two put it in opposite orders, each by more than any stated margin, and it's otherwise too close to tell if one is within that margin. Signs are counted likewise. A percentage is null where the mean size is within the margin. Agreement between methods doesn't show that they're right.", "quantities": [{"quantity": "the largest rise on the whole way from the reactants to the products, any desorption included, in eV", "methods_and_checks": [{"for": ["0, (*Si)(*SiH)₂SiF, bond to *Si (a back bond)", "1, (*Si)(*SiH)SiF₂, bond to *Si (a back bond)", "2, (*Si)SiF₃, bond to *Si (a back bond)"], "about": "Plane-wave PAW DFT on slabs in VASP 6.6.1, with no zero-point terms. A learned potential proposed the structures, r²SCAN+rVV10 converged them, and any other method is a single point on those. Where 17 saddles from the same search were set against experiments, mostly for small molecules on silicon and metals, r²SCAN+rVV10's energy from the gas was off by 0.38 eV on average (70% of their mean size), and too low in 16. Against seven measured activation energies of eliminations from silanes, halodisilanes and germanes in the gas, r²SCAN+rVV10 with zero-point terms was off by 0.18 eV on average (8%), and missed our mark on the changes between like reactions (0.28 eV off, or about 100% of their mean size). On those molecules ωB97M-V (7%) and CCSD(T) (5%) met our marks. The highest step of one atom's removal didn't predict the measured activation energies of eight whole etches of Si and SiO₂, and missed our mark. Three of those, all by halogens or their atoms, had a stage for which no path to a stable product was found, and the other five were off by 0.8 eV on average (about 80%). These checks, and any counts of repeated searches, are from calculations in our DFT code, another code. The quickest 26 of 28 steps that were searched afresh in both codes had the same sort of outcome, though in one a search found only a part of the path. Their r²SCAN+rVV10 barriers and other energies differed by a mean 0.018 eV (under 2%), and by at most 0.05 eV but for two reaction energies (0.13 and 0.28 eV), whose searches probably found different products. The other 2 weren't compared. RPBE has no dispersion term, so can put a state that dispersion binds, as it does a large adsorbed molecule, far too high. The methods' agreement is therefore also counted without it."}, {"for": ["0, (*Si)(*SiH)₂SiF, bond to *SiH (a chain bond)", "1, (*Si)(*SiH)SiF₂, bond to *SiH (a chain bond)"], "about": "Plane-wave PAW DFT on slabs in VASP 6.6.1, with no zero-point terms. A learned potential proposed the structures, r²SCAN+rVV10 converged them, and any other method is a single point on those. Where 17 saddles from the same search were set against experiments, mostly for small molecules on silicon and metals, r²SCAN+rVV10's energy from the gas was off by 0.38 eV on average (70% of their mean size), and too low in 16. Against seven measured activation energies of eliminations from silanes, halodisilanes and germanes in the gas, r²SCAN+rVV10 with zero-point terms was off by 0.18 eV on average (8%), and missed our mark on the changes between like reactions (0.28 eV off, or about 100% of their mean size). On those molecules ωB97M-V (7%) and CCSD(T) (5%) met our marks. The highest step of one atom's removal didn't predict the measured activation energies of eight whole etches of Si and SiO₂, and missed our mark. Three of those, all by halogens or their atoms, had a stage for which no path to a stable product was found, and the other five were off by 0.8 eV on average (about 80%). These checks, and any counts of repeated searches, are from calculations in our DFT code, another code. The quickest 26 of 28 steps that were searched afresh in both codes had the same sort of outcome, though in one a search found only a part of the path. Their r²SCAN+rVV10 barriers and other energies differed by a mean 0.018 eV (under 2%), and by at most 0.05 eV but for two reaction energies (0.13 and 0.28 eV), whose searches probably found different products. The other 2 weren't compared. RPBE has no dispersion term, so can put a state that dispersion binds, as it does a large adsorbed molecule, far too high. The methods' agreement is therefore also counted without it. A value “on a cluster” is a hybrid's on the slab, corrected to the named method on a cluster that is cut from it, and so isn't independent of that hybrid's."}], "members": [{"member": "0, (*Si)(*SiH)₂SiF, bond to *Si (a back bond)", "note": "No path was found. A search for the etchant's first reaction there has a record of its own. In the surface after the step F86 lies 2.0 Å under Si49, where it may not get directly from the gas."}, {"member": "0, (*Si)(*SiH)₂SiF, bond to *SiH (a chain bond)", "note": "No saddle was found. Its own record lists a doubt. A search for the etchant's first reaction there has a record of its own. Its path was found by leading the etchant in along one line, and a free one may react elsewhere first. Its molecule's second half binds only later, and may well land elsewhere.", "r²SCAN+rVV10": 0.0}, {"member": "1, (*Si)(*SiH)SiF₂, bond to *Si (a back bond)", "note": "No path was found. A search for the etchant's first reaction there has a record of its own. Earlier steps pressed their atoms into a tight place, and the value includes the relief of any strain there."}, {"member": "1, (*Si)(*SiH)SiF₂, bond to *SiH (a chain bond)", "note": "No saddle was found. Its own record lists a doubt. A search for the etchant's first reaction there has a record of its own. Earlier steps pressed their atoms into a tight place, and the value includes the relief of any strain there. Its path was found by leading the etchant in along one line, and a free one may react elsewhere first. Its molecule's second half binds only later, and may well land elsewhere.", "r²SCAN+rVV10": 0.0}, {"member": "2, (*Si)SiF₃, bond to *Si (a back bond)", "note": "No path was found. Earlier steps left its group in a pit, and the value includes the relief of any strain there."}]}, {"quantity": "the reaction energy, in eV", "methods_and_checks": [{"for": ["0, (*Si)(*SiH)₂SiF, bond to *Si (a back bond)", "1, (*Si)(*SiH)SiF₂, bond to *Si (a back bond)", "2, (*Si)SiF₃, bond to *Si (a back bond)"], "about": "Plane-wave PAW DFT on slabs in VASP 6.6.1, with no zero-point terms. A learned potential proposed the structures, r²SCAN+rVV10 converged them, and any other method is a single point on those. Where 17 saddles from the same search were set against experiments, mostly for small molecules on silicon and metals, r²SCAN+rVV10's energy from the gas was off by 0.38 eV on average (70% of their mean size), and too low in 16. Against seven measured activation energies of eliminations from silanes, halodisilanes and germanes in the gas, r²SCAN+rVV10 with zero-point terms was off by 0.18 eV on average (8%), and missed our mark on the changes between like reactions (0.28 eV off, or about 100% of their mean size). On those molecules ωB97M-V (7%) and CCSD(T) (5%) met our marks. The highest step of one atom's removal didn't predict the measured activation energies of eight whole etches of Si and SiO₂, and missed our mark. Three of those, all by halogens or their atoms, had a stage for which no path to a stable product was found, and the other five were off by 0.8 eV on average (about 80%). These checks, and any counts of repeated searches, are from calculations in our DFT code, another code. The quickest 26 of 28 steps that were searched afresh in both codes had the same sort of outcome, though in one a search found only a part of the path. Their r²SCAN+rVV10 barriers and other energies differed by a mean 0.018 eV (under 2%), and by at most 0.05 eV but for two reaction energies (0.13 and 0.28 eV), whose searches probably found different products. The other 2 weren't compared. RPBE has no dispersion term, so can put a state that dispersion binds, as it does a large adsorbed molecule, far too high. The methods' agreement is therefore also counted without it."}, {"for": ["0, (*Si)(*SiH)₂SiF, bond to *SiH (a chain bond)", "1, (*Si)(*SiH)SiF₂, bond to *SiH (a chain bond)"], "about": "Plane-wave PAW DFT on slabs in VASP 6.6.1, with no zero-point terms. A learned potential proposed the structures, r²SCAN+rVV10 converged them, and any other method is a single point on those. Where 17 saddles from the same search were set against experiments, mostly for small molecules on silicon and metals, r²SCAN+rVV10's energy from the gas was off by 0.38 eV on average (70% of their mean size), and too low in 16. Against seven measured activation energies of eliminations from silanes, halodisilanes and germanes in the gas, r²SCAN+rVV10 with zero-point terms was off by 0.18 eV on average (8%), and missed our mark on the changes between like reactions (0.28 eV off, or about 100% of their mean size). On those molecules ωB97M-V (7%) and CCSD(T) (5%) met our marks. The highest step of one atom's removal didn't predict the measured activation energies of eight whole etches of Si and SiO₂, and missed our mark. Three of those, all by halogens or their atoms, had a stage for which no path to a stable product was found, and the other five were off by 0.8 eV on average (about 80%). These checks, and any counts of repeated searches, are from calculations in our DFT code, another code. The quickest 26 of 28 steps that were searched afresh in both codes had the same sort of outcome, though in one a search found only a part of the path. Their r²SCAN+rVV10 barriers and other energies differed by a mean 0.018 eV (under 2%), and by at most 0.05 eV but for two reaction energies (0.13 and 0.28 eV), whose searches probably found different products. The other 2 weren't compared. RPBE has no dispersion term, so can put a state that dispersion binds, as it does a large adsorbed molecule, far too high. The methods' agreement is therefore also counted without it. A value “on a cluster” is a hybrid's on the slab, corrected to the named method on a cluster that is cut from it, and so isn't independent of that hybrid's."}], "members": [{"member": "0, (*Si)(*SiH)₂SiF, bond to *Si (a back bond)", "note": "Its own record lists a doubt. A search for the etchant's first reaction there has a record of its own. In the surface after the step F86 lies 2.0 Å under Si49, where it may not get directly from the gas.", "r²SCAN+rVV10": -7.6, "HSE06-D3(BJ)": -7.32, "rev-vdW-DF2": -7.2, "RPBE": -6.75}, {"member": "0, (*Si)(*SiH)₂SiF, bond to *SiH (a chain bond)", "note": "Its own record lists a doubt. A search for the etchant's first reaction there has a record of its own.", "r²SCAN+rVV10": -7.07, "CCSD(T) on a cluster": -7.11, "HSE06-D3(BJ)": -6.82, "rev-vdW-DF2": -6.63, "RPBE": -5.89, "ωB97M-V on a cluster": -7.2}, {"member": "1, (*Si)(*SiH)SiF₂, bond to *Si (a back bond)", "note": "Its own record lists a doubt. A search for the etchant's first reaction there has a record of its own. Earlier steps pressed their atoms into a tight place, and the value includes the relief of any strain there.", "r²SCAN+rVV10": -8.57, "HSE06-D3(BJ)": -8.28, "rev-vdW-DF2": -8.12, "RPBE": -7.99}, {"member": "1, (*Si)(*SiH)SiF₂, bond to *SiH (a chain bond)", "note": "Its own record lists a doubt. A search for the etchant's first reaction there has a record of its own. Earlier steps pressed their atoms into a tight place, and the value includes the relief of any strain there.", "r²SCAN+rVV10": -7.61, "CCSD(T) on a cluster": -7.66, "HSE06-D3(BJ)": -7.34, "rev-vdW-DF2": -7.11, "RPBE": -6.36, "ωB97M-V on a cluster": -7.67}, {"member": "2, (*Si)SiF₃, bond to *Si (a back bond)", "note": "Its own record lists a doubt. Earlier steps left its group in a pit, and the value includes the relief of any strain there.", "r²SCAN+rVV10": -9.19, "HSE06-D3(BJ)": -8.93, "rev-vdW-DF2": -8.77, "RPBE": -9.43}], "agreement": {"margin": 0.03, "all methods but RPBE and CCSD(T) on a cluster and ωB97M-V on a cluster": {"on_each_member's_sign": {"agree": 5, "disagree": 0}, "on_each_pair's_order": {"agree": 9, "disagree": 0, "too_close_to_tell": 1}}, "all methods": {"on_each_member's_sign": {"agree": 5, "disagree": 0}, "on_each_pair's_order": {"agree": 9, "disagree": 0, "too_close_to_tell": 1}}, "HSE06-D3(BJ) against r²SCAN+rVV10": {"on_each_member's_sign": {"agree": 5, "disagree": 0}, "on_each_pair's_order": {"agree": 9, "disagree": 0, "too_close_to_tell": 1}, "mean_difference": 0.27, "mean_absolute_difference_as_percent_of_the_mean_size": 3.4, "mean_absolute_difference_in_changes_between_members_as_percent_of_their_mean_size": 1.9}, "rev-vdW-DF2 against r²SCAN+rVV10": {"on_each_member's_sign": {"agree": 5, "disagree": 0}, "on_each_pair's_order": {"agree": 9, "disagree": 0, "too_close_to_tell": 1}, "mean_difference": 0.442, "mean_absolute_difference_as_percent_of_the_mean_size": 5.5, "mean_absolute_difference_in_changes_between_members_as_percent_of_their_mean_size": 4.4}, "RPBE against r²SCAN+rVV10": {"on_each_member's_sign": {"agree": 5, "disagree": 0}, "on_each_pair's_order": {"agree": 9, "disagree": 0, "too_close_to_tell": 1}, "mean_difference": 0.724, "mean_absolute_difference_as_percent_of_the_mean_size": 10.2, "mean_absolute_difference_in_changes_between_members_as_percent_of_their_mean_size": 68.7}, "CCSD(T) on a cluster against r²SCAN+rVV10": {"on_each_member's_sign": {"agree": 2, "disagree": 0}, "on_each_pair's_order": {"agree": 1, "disagree": 0}, "mean_difference": -0.045, "mean_absolute_difference_as_percent_of_the_mean_size": 0.6, "mean_absolute_difference_in_changes_between_members_as_percent_of_their_mean_size": 1.9}, "ωB97M-V on a cluster against r²SCAN+rVV10": {"on_each_member's_sign": {"agree": 2, "disagree": 0}, "on_each_pair's_order": {"agree": 1, "disagree": 0}, "mean_difference": -0.095, "mean_absolute_difference_as_percent_of_the_mean_size": 1.3, "mean_absolute_difference_in_changes_between_members_as_percent_of_their_mean_size": 13.0}}}]}